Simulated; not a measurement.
{"formula": "Cu2InGaTe4", "space_group": "I-4", "property": "second-order optical susceptibility", "method": {"name": "r²SCAN perturbation theory to third order, for the electrons at low frequency with the ions held, on the structure from r²SCAN+rVV10", "program": "The DFT code, with our own scripts for the figures over directions", "known_error": "The error of these figures isn't known, since our tests against measurement counted no such run."}, "notes": ["The response has local fields but no excitons, and keeps r²SCAN's own gap, which is about 0.7 eV on its k-mesh, though a mesh can miss the band edges.", "Copper's filled 3d levels lie too high in r²SCAN, which often makes the gap far too narrow, so the electrons' response may be several times too large.", "The values leave out spin–orbit coupling.", "The remaining notes are on the crystal's structure and ground state.", "r²SCAN+rVV10 puts Cu's and Ag's filled d levels too high, so such a compound's gap is typically 0.6 to 1.1 eV too narrow, and can close.", "With spin–orbit coupling a gap in r²SCAN+rVV10 is usually too narrow, so it needn't be nearer the real one than the gap without."], "caution": "Some of these results are doubtful; see the notes after them.", "structure": {"cell": {"a": 6.096, "c": 12.202}, "sites": [["Cu", "2a", 0, 0, 0], ["Cu", "2c", 0, 0.5, 0.25], ["In", "2b", 0, 0, 0.5], ["Ga", "2d", 0, 0.5, 0.75], ["Te", "8g", 0.2273, 0.2377, 0.1299]], "relaxed_in": "r²SCAN+rVV10", "starting_structure": "a calculated one from the Materials Project"}, "values": {"powder_d_pm_per_V": null, "largest_d_with_pump_and_harmonic_polarised_alike_pm_per_V": null}, "ground_state": {"method": "r²SCAN+rVV10", "program": "dft", "energy_above_hull_meV_per_atom": 4, "magnetic_order": "none"}, "notes_on_the_results": {"notes": ["This run failed a check, so its figures are only in these notes, as calculated, and aren't given as values. In r²SCAN+rVV10 the least direct gap is only 0.64 eV, under our limit of 0.7 eV, below which a response of third order depends strongly on the gap, and may not be converged.", "d = χ⁽²⁾/2 in pm/V, with x, y and z along a, b and c: d₁₄ = +203, d₃₁ = −36.3, and symmetry gives the rest.", "Kurtz and Perry's root mean square over orientations, as for a powder, is 174 pm/V. With the pump and its harmonic polarised alike, d reaches 238 pm/V, at θ = 55° from z and φ = −40° from x.", "The electrons' refractive index at low frequency is 3.411 for light polarised across c and 3.374 along it. Miller's ratio, the powder's d over the cube of the mean susceptibility of 10.6, is 0.148 pm/V. The run bounds its own numerical error at 0.09 pm/V in an entry of d."]}, "run_times": {"this_property": ["r²SCAN DFPT Raman tensors and χ⁽²⁾ with their ground state (8 atoms, 4×4×4 k-mesh, 7×7×7 k-mesh for the density and further k-points of its own for the field's response): 31 min on 16 vCPUs (AMD EPYC)."]}}